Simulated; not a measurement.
{"formula": "BaEuAg2Se2F2", "space_group": "P4mm", "property": "Bader charges", "method": {"name": "r²SCAN, with Bader's analysis of the density", "program": "our DFT code", "known_error": "In our tests on over 100 crystals, our DFT code's and VASP's mean charges of an element differed by 0.01 e in the median, and by about 0.3 e at most, in perchlorates, where our DFT code's match a calculation with all the electrons."}, "notes": ["A Bader charge is not an oxidation state: in a salt it's usually smaller, and in an alloy it also counts how the atoms share the space.", "Our own script averages the atoms' charges, and gives any maximum of the density on a bond between two like atoms of a non-metal or metalloid to those atoms.", "Electrons between the atoms, as in an electride, count as an atom's unless the density has a maximum there.", "The remaining notes are on the crystal's structure and ground state.", "r²SCAN can make the volume of a compound of divalent Eu 5% too small.", "r²SCAN can choose the wrong magnetic order in a metal."], "caution": "The crystal's structure or ground state is in some doubt; see the notes after the results.", "values": {"mean_charges_e": {"Ag": 0.23, "Ba": 1.57, "Eu": 1.63, "Se": -0.98, "F": -0.85}, "mean_basin_volumes_Å3": {"Ag": 19.7, "Ba": 24.1, "Eu": 19.4, "Se": 29.0, "F": 14.1}}, "structure": {"cell": {"a": 4.233, "c": 9.423}, "sites": [["Ag", "2c", 0.5, 0, 0], ["Ba", "1a", 0, 0, 0.3541], ["Eu", "1b", 0.5, 0.5, 0.6656], ["Se", "1a", 0, 0, 0.8103], ["Se", "1b", 0.5, 0.5, 0.1925], ["F", "2c", 0.5, 0, 0.5225]], "relaxed_in": "r²SCAN", "starting_structure": "a calculated one from the Open Quantum Materials Database"}, "ground_state": {"method": "r²SCAN", "program": "our DFT code", "energy_above_hull_meV_per_atom": 20, "magnetic_order": "ferromagnetic", "kind_of_order_is_decided_in_this_method": false}, "notes_on_the_results": {"notes": ["The remaining notes are on the crystal's structure and ground state.", "The magnetic order is undecided, since the lowest states are too close to rank with confidence.", "r²SCAN puts europium's filled 4f states too high, which often closes a gap, and then makes its magnetic order unreliable. In that functional the crystal's electrons nearly fill whole bands, so the real one may well be a semiconductor."]}, "run_times": {"this_property": ["Our DFT code, r²SCAN single point with Bader charges (8 atoms, 576 k-points, spin-polarised): 3.6 min on 4 vCPUs (Intel Xeon)."]}}